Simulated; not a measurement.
{"material": "amorphous SiO₂/largely crystalline HfO₂ with an oxide layer of 75% U and 25% Yb", "family": "dipole layers between amorphous silica and largely crystalline hafnia", "design": {"dopant": "U", "codopant": "Yb", "share": 25}, "added_cations_1e14_per_cm2": {"U": 5.44, "Yb": 1.81}, "method": "Learned potentials made this structure. NEP89 quenched the two films, and PET-MAD relaxed them, and then, with every mass set to 25 u, melted the middle of the stack at 5000 K, held it at 3200 K for 4.5 ps, cooled it to 1400 K in 9 ps and then to 100 K, and relaxed it. r²SCAN in VASP at 420 eV (PAW, Γ point, dipole correction) then relaxed it for up to 12 steps, towards 0.12 eV/Å. Atoms tagged 0 stayed where the potentials put them, and those tagged 2 moved as one body. A threshold shift is the vacuum step of a blank, which is the same stack with a layer of HfO₂, less this stack's. The learned potential is poor for open 4f shells, so it melted Lu in place of Yb, and only the DFT relaxation tells the two apart. There Yb is trivalent, with its 4f electrons held in the core, so their levels are left out of the gap. Our DFT code has no PAW file of Eu, Gd or Yb with 4f in the core, so VASP calculated these cells. The undoped ones are our DFT code's.", "check_against_measurements": "This method missed its check: for six elements, differences between mean shifts were 0.32 V off, where 0.25 was allowed and predicting no change gives 0.44. That supports a large change's direction, and not its size. The other quantities are unchecked. No measured shift was compared for U. No measured shift was compared for Yb.", "limits": "There is no silicon channel, gate metal or fixed charge, and the layer was put at the interface by hand. The potentials have no explicit long-range electrostatics. PET-MAD's energies favour large dipoles more than r²SCAN's do, so it probably exaggerates differences between layers. The slab's free faces can set its gap. The melt's height is fixed by an assumed volume for each oxide, which the added thickness mostly repeats.", "note": "This is one small glass. Its step scatters from glass to glass by 0.6 to 1.2 V, depending on the layer, so only the mean of many is a prediction. A state's shares are of its weight inside VASP's PAW spheres, and another division would give other shares.", "zero_of_the_shifts": "The blank only adds HfO₂ to HfO₂, which should shift nothing, yet its vacuum step lies 0.26 ± 0.05 V from that of the stack with no layer, for an unknown cause. So the zero of these shifts is unsure by about that much, and those from the blank were mostly more negative than the measured ones. This layer's mean shift is negative from the blank and positive from the stack with no layer, so the calculation doesn't show which way it moves a threshold.", "threshold_shift_of_all_cells_V": {"mean": -0.079, "standard_error": 0.065, "cells": 127, "mean_from_the_stack_with_no_layer": 0.186}, "r2SCAN": {"vacuum_step_hafnia_less_silica_eV": -1.453, "slab_gap_eV": 1.747, "highest_filled_state_shares": {"Si": 0.01, "O": 0.94, "Hf": 0.01, "U": 0.01, "Yb": 0.04}, "lowest_empty_state_shares": {"Si": 0.0, "O": 0.06, "Hf": 0.01, "U": 0.93, "Yb": 0.0}, "threshold_shift_V": -0.4, "largest_force_left_eV_per_angstrom": 0.895, "dopants": {"U": {"effective_coordination_number": 5.55, "oxygen_bond_angstrom": 2.077, "share_of_its_oxygens_on_Si": 0.14, "share_of_its_oxygens_on_Hf": 0.62}, "Yb": {"effective_coordination_number": 6.02, "oxygen_bond_angstrom": 2.213, "share_of_its_oxygens_on_Si": 0.31, "share_of_its_oxygens_on_Hf": 0.54}}, "Si_O_Si_bridges": 44, "oxygens_on_one_Si": 8, "O_O_bonds": 0}, "structure_from_the_learned_potentials": {"cell_angstrom": [10.5, 10.5, 30.0], "elements": "Si Si Si O O O O O Si O O O O O O O O O Si O Si O O O Si O O O O O Si O Si O O Si Si O Si Si Si O O O Si O O O Si O O Si O Si Si O O O O O O O O Si O O O Si Si O Si Si Hf O O Hf Hf O Hf O O O O O O Hf O Hf O Hf Hf O O Hf Hf O O O O Hf O O Hf O O O O Hf Hf Hf O Hf O O O O O Hf O O O O O Hf O Hf Hf O Hf O O O Hf O Hf O O O O O Hf O O O O U O O O O O U O O U Yb Yb O U U O O O O O U O O O O O O O", "tags": "10100011001001011011010010101011010110001111011001101101000110010101100012212221222112122222121212221112112111221111212111212122111122222121112111111111111111111111111111111", "positions_angstrom": [[5.092, 6.384, 10.814], [5.356, 6.507, 5.89], [4.441, 1.488, 9.635], [4.18, 5.397, 5.729], [1.628, 4.806, 5.657], [1.114, 8.47, 7.824], [5.131, 0.227, 10.419], [7.465, 3.202, 11.175], [8.049, 5.33, 6.102], [6.78, 2.412, 8.554], [2.07, 2.327, 12.448], [6.089, 2.103, 6.038], [2.906, 4.525, 7.953], [2.889, 1.424, 10.057], [0.042, 10.028, 6.025], [8.778, 9.642, 15.708], [1.047, 9.104, 18.982], [6.75, 5.894, 5.296], [2.796, 5.633, 9.157], [6.9, 9.646, 12.511], [1.043, 8.726, 6.232], [5.361, 7.718, 9.923], [2.514, 9.02, 5.672], [9.442, 9.755, 8.358], [0.195, 2.035, 9.398], [4.476, 9.098, 7.576], [6.312, 5.334, 10.704], [7.927, 3.803, 6.61], [2.195, 10.257, 12.083], [8.487, 1.21, 6.807], [0.317, 4.674, 10.388], [0.478, 1.111, 10.682], [0.017, 8.71, 8.982], [0.883, 6.237, 15.007], [3.513, 2.834, 6.016], [1.964, 1.165, 11.363], [7.699, 2.17, 9.923], [0.571, 7.324, 5.571], [4.574, 1.642, 6.389], [4.758, 7.742, 8.41], [2.389, 3.328, 13.673], [9.148, 2.402, 9.376], [7.561, 0.746, 10.638], [1.053, 3.619, 14.561], [0.358, 5.767, 6.01], [0.982, 3.41, 9.608], [0.812, 8.867, 10.397], [5.62, 6.753, 7.472], [9.351, 6.058, 8.536], [1.406, 5.813, 9.978], [9.343, 5.008, 9.747], [4.083, 9.208, 5.995], [3.899, 5.395, 10.307], [4.375, 5.287, 13.267], [9.804, 0.37, 7.229], [9.542, 7.465, 9.245], [4.896, 7.964, 5.271], [0.142, 5.61, 7.631], [4.504, 1.344, 7.994], [9.631, 1.848, 13.36], [3.142, 1.104, 17.215], [0.369, 1.413, 7.934], [4.37, 0.25, 5.571], [5.974, 3.831, 11.255], [9.456, 5.36, 5.275], [4.746, 6.621, 12.384], [3.315, 7.041, 8.576], [1.082, 9.049, 12.026], [6.284, 0.298, 11.603], [8.207, 6.273, 7.422], [3.06, 4.377, 6.33], [7.349, 2.369, 7.018], [5.542, 2.106, 14.498], [9.842, 5.086, 24.673], [6.345, 7.893, 24.728], [8.088, 10.106, 20.571], [1.095, 9.044, 24.297], [9.844, 10.336, 24.674], [8.092, 3.794, 24.302], [9.836, 3.816, 20.506], [1.094, 7.574, 22.907], [1.092, 5.05, 22.715], [2.842, 5.086, 24.669], [4.836, 0.35, 15.224], [9.825, 8.97, 20.811], [2.844, 1.21, 23.199], [2.67, 3.792, 20.231], [8.095, 9.043, 24.302], [6.34, 2.644, 24.729], [6.342, 1.207, 23.204], [1.093, 3.794, 24.297], [8.091, 2.323, 22.915], [6.327, 6.268, 21.075], [2.844, 6.46, 23.199], [8.08, 5.054, 20.592], [4.602, 10.3, 22.716], [9.963, 6.751, 17.233], [2.844, 7.896, 24.724], [4.599, 5.05, 22.717], [4.594, 3.794, 24.299], [4.795, 6.508, 18.912], [8.02, 1.19, 19.303], [0.973, 10.408, 20.519], [8.094, 7.573, 22.913], [9.335, 4.354, 15.849], [9.276, 1.644, 17.188], [8.092, 5.047, 22.719], [6.444, 7.636, 18.653], [7.612, 4.519, 16.807], [2.94, 2.644, 18.585], [4.596, 7.574, 22.911], [9.841, 1.208, 23.202], [0.357, 3.886, 18.077], [2.882, 6.164, 21.137], [10.222, 9.351, 12.789], [3.988, 9.375, 18.792], [8.092, 10.298, 22.719], [6.278, 2.406, 19.425], [6.343, 5.084, 24.676], [9.819, 1.034, 20.991], [2.812, 0.422, 21.121], [7.422, 1.27, 14.927], [1.092, 10.299, 22.715], [9.769, 2.333, 19.105], [9.846, 7.896, 24.725], [4.655, 10.3, 20.533], [4.597, 9.044, 24.3], [1.091, 2.323, 22.908], [1.13, 5.05, 20.634], [6.365, 3.806, 20.822], [6.332, 0.96, 21.079], [9.852, 6.254, 21.101], [6.345, 6.458, 23.203], [4.594, 2.325, 22.91], [9.842, 6.459, 23.201], [6.344, 10.334, 24.678], [2.845, 10.337, 24.668], [7.871, 3.776, 18.682], [2.841, 2.646, 24.723], [1.933, 7.905, 12.9], [4.621, 5.184, 20.475], [4.467, 1.488, 19.46], [9.844, 2.646, 24.726], [8.498, 9.15, 18.659], [5.015, 2.885, 10.334], [9.427, 3.671, 13.594], [5.81, 1.496, 12.624], [2.707, 3.979, 17.077], [1.062, 6.274, 19.07], [4.402, 8.216, 15.71], [8.494, 5.185, 13.502], [4.104, 9.954, 16.828], [3.649, 2.784, 14.51], [6.292, 1.427, 17.468], [7.78, 0.289, 16.861], [4.487, 5.319, 16.942], [8.594, 10.287, 13.595], [6.157, 3.696, 15.8], [2.628, 7.531, 14.865], [0.83, 5.131, 16.635], [6.248, 9.175, 17.301], [2.128, 9.169, 15.75], [5.462, 4.099, 12.82], [6.611, 6.174, 17.062], [4.312, 5.769, 14.79], [10.058, 7.715, 19.036], [8.133, 6.577, 19.21], [6.341, 9.016, 20.256], [2.88, 4.736, 12.956], [0.072, 4.367, 11.932], [1.147, 1.54, 19.206], [4.834, 3.864, 18.685], [2.616, 6.528, 16.713]]}, "structure_after_r2SCAN": {"cell_angstrom": [10.5, 10.5, 30.0], "elements": "Si Si Si O O O O O Si O O O O O O O O O Si O Si O O O Si O O O O O Si O Si O O Si Si O Si Si Si O O O Si O O O Si O O Si O Si Si O O O O O O O O Si O O O Si Si O Si Si Hf O O Hf Hf O Hf O O O O O O Hf O Hf O Hf Hf O O Hf Hf O O O O Hf O O Hf O O O O Hf Hf Hf O Hf O O O O O Hf O O O O O Hf O Hf Hf O Hf O O O Hf O Hf O O O O O Hf O O O O U O O O O O U O O U Yb Yb O U U O O O O O U O O O O O O O", "tags": "10100011001001011011010010101011010110001111011001101101000110010101100012212221222112122222121212221112112111221111212111212122111122222121112111111111111111111111111111111", "positions_angstrom": [[5.117, 6.359, 10.77], [5.356, 6.507, 5.89], [4.38, 1.433, 9.607], [4.18, 5.397, 5.729], [1.628, 4.806, 5.657], [1.114, 8.47, 7.824], [5.031, 0.12, 10.32], [7.412, 3.133, 11.242], [8.049, 5.33, 6.102], [6.78, 2.412, 8.554], [2.171, 2.219, 12.463], [6.089, 2.103, 6.038], [2.906, 4.525, 7.953], [2.84, 1.358, 10.055], [0.042, 10.028, 6.025], [8.309, 9.074, 15.292], [0.275, 8.364, 18.584], [6.75, 5.894, 5.296], [2.794, 5.626, 9.152], [6.698, 9.424, 12.328], [1.043, 8.726, 6.232], [5.385, 7.703, 9.906], [2.514, 9.02, 5.672], [9.442, 9.755, 8.358], [0.179, 1.987, 9.419], [4.476, 9.098, 7.576], [6.326, 5.286, 10.651], [7.927, 3.803, 6.61], [2.14, 10.159, 12.115], [8.487, 1.21, 6.807], [0.296, 4.63, 10.373], [0.463, 1.066, 10.71], [0.017, 8.71, 8.982], [0.351, 6.007, 14.866], [3.513, 2.834, 6.016], [1.953, 1.066, 11.376], [7.645, 2.106, 9.947], [0.571, 7.324, 5.571], [4.574, 1.642, 6.389], [4.758, 7.742, 8.41], [2.283, 3.305, 13.636], [9.122, 2.312, 9.467], [7.441, 0.692, 10.67], [0.84, 3.497, 14.393], [0.358, 5.767, 6.01], [0.962, 3.364, 9.613], [0.86, 8.868, 10.337], [5.62, 6.753, 7.472], [9.351, 6.058, 8.536], [1.406, 5.762, 9.998], [9.332, 4.981, 9.724], [4.083, 9.208, 5.995], [3.924, 5.355, 10.268], [4.26, 5.252, 13.133], [9.804, 0.37, 7.229], [9.553, 7.457, 9.262], [4.896, 7.964, 5.271], [0.142, 5.61, 7.631], [4.504, 1.344, 7.994], [9.389, 1.625, 13.15], [2.23, 0.66, 16.651], [0.369, 1.413, 7.934], [4.37, 0.25, 5.571], [5.913, 3.798, 11.196], [9.456, 5.36, 5.275], [4.697, 6.591, 12.312], [3.315, 7.041, 8.576], [1.048, 8.944, 11.958], [6.111, 0.172, 11.546], [8.207, 6.273, 7.422], [3.06, 4.377, 6.33], [7.349, 2.369, 7.018], [5.289, 1.767, 14.53], [9.086, 4.429, 24.116], [5.589, 7.236, 24.171], [7.321, 9.534, 20.06], [0.34, 8.387, 23.74], [9.088, 9.679, 24.117], [7.337, 3.137, 23.745], [9.059, 3.189, 20.158], [0.338, 6.917, 22.35], [0.336, 4.393, 22.158], [2.087, 4.43, 24.111], [4.08, 0.201, 14.793], [9.035, 8.338, 20.388], [2.088, 0.554, 22.641], [2.06, 3.113, 19.88], [7.34, 8.386, 23.744], [5.585, 1.987, 24.172], [5.587, 0.55, 22.647], [0.337, 3.137, 23.739], [7.335, 1.666, 22.358], [5.568, 5.569, 20.59], [2.089, 5.804, 22.641], [7.259, 4.388, 20.074], [3.846, 9.643, 22.159], [9.068, 5.821, 16.854], [2.089, 7.24, 24.167], [3.843, 4.394, 22.16], [3.838, 3.137, 23.742], [4.116, 5.759, 18.421], [7.268, 0.622, 18.726], [0.238, 9.722, 20.036], [7.338, 6.916, 22.355], [9.033, 3.605, 15.591], [8.896, 0.932, 16.862], [7.337, 4.39, 22.161], [5.51, 7.168, 18.141], [7.404, 4.466, 16.56], [2.101, 2.012, 18.148], [3.84, 6.918, 22.353], [9.086, 0.551, 22.644], [0.04, 3.21, 18.071], [2.106, 5.523, 20.569], [10.159, 9.161, 12.687], [3.593, 8.529, 18.278], [7.337, 9.641, 22.162], [5.493, 1.764, 18.766], [5.587, 4.427, 24.118], [9.055, 0.386, 20.452], [2.097, -0.307, 20.557], [7.125, 0.79, 14.687], [0.336, 9.643, 22.157], [9.116, 1.744, 18.738], [9.091, 7.239, 24.168], [3.943, 9.613, 19.996], [3.842, 8.387, 23.742], [0.336, 1.666, 22.35], [0.423, 4.334, 20.024], [5.645, 3.125, 20.208], [5.564, 0.342, 20.493], [9.169, 5.663, 20.478], [5.589, 5.801, 22.645], [3.838, 1.668, 22.352], [9.087, 5.802, 22.643], [5.588, 9.677, 24.12], [2.089, 9.68, 24.11], [7.301, 3.286, 18.191], [2.086, 1.99, 24.165], [1.805, 7.678, 12.705], [3.839, 4.495, 19.963], [3.728, 0.696, 18.752], [9.088, 1.989, 24.169], [7.781, 8.576, 18.226], [5.004, 2.804, 10.287], [9.102, 3.436, 13.323], [5.6, 1.335, 12.6], [2.061, 3.491, 16.73], [0.374, 5.694, 18.486], [3.856, 8.13, 14.988], [8.293, 5.026, 13.452], [3.534, 9.675, 16.4], [3.531, 2.977, 14.645], [5.604, 1.001, 16.773], [7.334, -0.276, 16.5], [4.101, 4.564, 16.435], [8.429, 9.996, 13.342], [6.046, 3.432, 15.544], [2.168, 7.067, 14.659], [0.368, 4.628, 16.419], [5.648, 8.807, 16.792], [1.658, 8.625, 15.826], [5.281, 4.034, 12.692], [5.973, 5.861, 16.646], [4.164, 5.691, 14.65], [9.226, 7.049, 18.71], [7.31, 6.024, 18.774], [5.672, 8.36, 19.88], [2.7, 4.744, 12.902], [-0.039, 4.262, 11.902], [0.448, 0.838, 18.837], [4.061, 3.137, 18.204], [2.231, 5.919, 16.374]]}, "run_times": ["melt and quench of 2 cells with the learned potential PET-MAD, 64 runs (173 atoms): 2,969 to 5,810 s each on 4 vCPUs (AMD EPYC, Intel Xeon).", "r²SCAN relaxation in VASP, 127 runs (173 atoms): 1,730 to 6,597 s each on 16 vCPUs (AMD EPYC, Intel Xeon).", "HSE06 single point in VASP, 4 runs (173 atoms): 1,782 to 3,195 s each on 16 vCPUs (AMD EPYC, Intel Xeon).", "r²SCAN relaxation in VASP, with no result as it passed its time limit: 24,004 s on 16 vCPUs (Intel Xeon)."]}